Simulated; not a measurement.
{"formula": "CaTi2Bi2O", "space_group": "P4/mmm", "property": "magnetic ground state among collinear orders", "method": {"name": "r²SCAN", "program": "dft", "known_error": "On metals with no moment on V to Ni or in an f shell in our tests, it told rightly whether a magnet has a net moment or is an antiferromagnet in 4 of 7, gave moments to 7 of 18 that have no magnetic order, and made weak magnets' moments several times too large. Its competing phases and elements may have used any of our builds. Put on one zero, their energies agreed within 0.13 meV per atom in nine of ten, but about one magnetic run in fifty ended in another state."}, "notes": ["The moments are spins alone, and a site's is that within a sphere whose radius is about 0.4 of its atom's shortest bond.", "The values with spin–orbit coupling rest on a further run, with no atom moved and the spins started along c. All the others leave it out.", "r²SCAN can give a metal moments that are too large, or that the real one lacks, and can choose the wrong order."], "caution": "Some of these results are doubtful; see the notes after them.", "structure": {"cell": {"a": 4.056, "c": 8.138}, "sites": [["Ca", "1a", 0, 0, 0], ["Ti", "2e", 0, 0.5, 0.5], ["Bi", "2h", 0.5, 0.5, 0.233], ["O", "1b", 0, 0, 0.5]], "relaxed_in": "r²SCAN", "starting_structure": "a calculated one, made by putting other elements into a structure from the Materials Project or the Crystallography Open Database and relaxing it with the learned potential PET-OMat"}, "values": {"magnetic_order": "antiferromagnetic", "kind_of_order_is_decided_in_this_method": true, "net_moment_μB_per_formula_unit": 0.0, "site_moments_μB": {"Ti": [0.51, -0.51, 0.36, -0.36]}, "with_spin_orbit": {"sizes_of_spin_moments_μB": {"Ti": {"from": 0.37, "to": 0.51}}}, "without_it_on_the_same_k_points": {"sizes_of_spin_moments_μB": {"Ti": {"from": 0.36, "to": 0.51}}}, "list_of_orders": [{"order": "the ground state's order (spins opposed in half of the Ti–Ti pairs at 2.87 Å, half of the other Ti–Ti pairs at 4.05 Å, half of the bridged Ti–Ti pairs at 4.05 Å and none of the Ti–Ti pairs at 8.11 Å)", "energy_meV_per_magnetic_atom": -10.9}, {"order": "spins opposed in half of the Ti–Ti pairs at 2.87 Å, none of the other Ti–Ti pairs at 4.05 Å, all of the bridged Ti–Ti pairs at 4.05 Å and none of the Ti–Ti pairs at 8.11 Å", "energy_meV_per_magnetic_atom": -8.9}, {"order": "spins opposed in none of the Ti–Ti pairs at 2.87 Å, none of the other Ti–Ti pairs at 4.05 Å, none of the bridged Ti–Ti pairs at 4.05 Å and all of the Ti–Ti pairs at 8.11 Å (0.3 μB on Ti)", "energy_meV_per_magnetic_atom": -3.9}, {"order": "parallel spins (0.3 μB on Ti)", "energy_meV_per_magnetic_atom": 0}]}, "ground_state": {"method": "r²SCAN", "program": "dft", "energy_above_hull_meV_per_atom": 54}, "notes_on_the_results": {"notes": ["By their coarse meshes of k-points, the list's energies can be several meV off.", "In a separate calculation of its elastic constants at 0 K, a strain lowered the structure's energy, so it came out mechanically unstable. These values are for it undistorted.", "Spins are opposed in half of the Ti–Ti pairs at 2.87 Å and in half at 4.06 Å. The spins form (100) layers 2.0 Å apart, two up and two down. The pairs that O bridges at over 140° are Ti–O–Ti at 4.06 Å (180°), half opposed.", "This is the lowest state found from nine collinear starts. The list's distances and energies, per Ti, are from rougher runs with fewer k-points, on the structure relaxed from parallel spins. With the two compared states relaxed and with the full k-points, this state lies 20 meV per Ti below parallel spins. The list leaves out the state without moments, which lies at +16.1.", "In its magnetic order, a distortion strains the crystal by up to 1.1% and shifts atoms by up to 0.05 Å, which is averaged out in the structure that is given. Before that averaging, half of Ti has 2 O at 2.00 and 2.01 Å and half has 2 O at 2.05 Å."]}}